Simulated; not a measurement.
{"formula": "Cs3TiCl6", "space_group": "C2/c", "property": "electric field gradients and quadrupole couplings", "method": {"name": "r²SCAN+U+rVV10 (U = 1.4 eV on Ti)", "program": "dft", "known_error": "In our tests on 74 crystals, none a known magnet or with a U, 83 quadrupole couplings lay typically 10% from the measured ones, but small ones can be far off, and in four salts with nearly degenerate d orbitals Fe's Mössbauer splittings were mostly 1.6 to 3 times too large."}, "notes": ["The gradients are for atoms at rest. Vzz is the tensor's principal value of largest size. A coupling is the size of eQVzz/h, for the isotope's tabulated quadrupole moment Q (Stone, IAEA, INDC(NDS)-0833, 2021). A site's number counts its element's sites in the structure's order.", "The gradients are those of the magnetic state, whose order, uneven filling of the orbitals or slight distortion can give a site a gradient or an asymmetry that the structure's symmetry forbids. Where it makes a site's atoms differ, the largest is given. An NQR line leaves out the hyperfine field of that order, which would split it.", "The remaining notes are on the crystal's structure and ground state.", "In our tests on five chlorides and bromides, the gap in r²SCAN with a U was up to 1.5 eV too narrow.", "r²SCAN+U+rVV10 can choose the wrong magnetic order, or give one to a crystal that really has none.", "A U can give moments to a compound with one d electron that really has none, as it does the metal SrVO₃, and VO₂, whose ions really pair."], "caution": "Some of these results are doubtful; see the notes after them.", "structure": {"cell": {"a": 26.255, "b": 7.906, "c": 12.581, "beta": 100.24}, "sites": [["Cs", "8f", 0.0519, 0.2544, 0.931], ["Cs", "8f", 0.1531, 0.3158, 0.6452], ["Cs", "8f", 0.162, 0.19, 0.298], ["Ti", "4c", 0.25, 0.25, 0], ["Ti", "4e", 0, 0.2212, 0.25], ["Cl", "8f", 0.053, 0.4458, 0.1868], ["Cl", "8f", 0.053, 0.0052, 0.6865], ["Cl", "8f", 0.0548, 0.2239, 0.4247], ["Cl", "8f", 0.1772, 0.4347, 0.9225], ["Cl", "8f", 0.185, 0.0502, 0.0358], ["Cl", "8f", 0.2497, 0.1188, 0.8226]], "relaxed_in": "r²SCAN+U+rVV10 (U = 1.4 eV on Ti)", "starting_structure": "a calculated one from the Materials Cloud three-dimensional crystals database, as copied in the data set Massive Atomic Diversity"}, "values": {"sites": {"Cs1": {"Vzz_1e21_V_per_m2": 2.18, "asymmetry": 0.94, "isotope": "133Cs", "quadrupole_coupling_size_MHz": 0.181, "highest_NQR_line_MHz": 0.035}, "Cs2": {"Vzz_1e21_V_per_m2": 3.61, "asymmetry": 0.82, "isotope": "133Cs", "quadrupole_coupling_size_MHz": 0.299, "highest_NQR_line_MHz": 0.06}, "Cs3": {"Vzz_1e21_V_per_m2": -5.05, "asymmetry": 0.74, "isotope": "133Cs", "quadrupole_coupling_size_MHz": 0.419, "highest_NQR_line_MHz": 0.085}, "Ti1": {"Vzz_1e21_V_per_m2": 8.29, "asymmetry": 0.1, "isotope": "49Ti", "quadrupole_coupling_size_MHz": 49.5, "highest_NQR_line_MHz": 10.6}, "Ti2": {"Vzz_1e21_V_per_m2": 7.24, "asymmetry": 0.18, "isotope": "49Ti", "quadrupole_coupling_size_MHz": 43.2, "highest_NQR_line_MHz": 9.23}, "Cl1": {"Vzz_1e21_V_per_m2": 6.89, "asymmetry": 0.11, "Vzz_axis": "towards a neighbouring Ti", "isotope": "35Cl", "quadrupole_coupling_size_MHz": 13.6, "highest_NQR_line_MHz": 6.82}, "Cl2": {"Vzz_1e21_V_per_m2": 7.22, "asymmetry": 0.24, "Vzz_axis": "towards a neighbouring Ti", "isotope": "35Cl", "quadrupole_coupling_size_MHz": 14.3, "highest_NQR_line_MHz": 7.2}, "Cl3": {"Vzz_1e21_V_per_m2": 6.95, "asymmetry": 0.08, "Vzz_axis": "towards a neighbouring Ti", "isotope": "35Cl", "quadrupole_coupling_size_MHz": 13.7, "highest_NQR_line_MHz": 6.87}, "Cl4": {"Vzz_1e21_V_per_m2": 6.83, "asymmetry": 0.05, "Vzz_axis": "towards a neighbouring Ti", "isotope": "35Cl", "quadrupole_coupling_size_MHz": 13.5, "highest_NQR_line_MHz": 6.75}, "Cl5": {"Vzz_1e21_V_per_m2": 7.06, "asymmetry": 0.11, "Vzz_axis": "towards a neighbouring Ti", "isotope": "35Cl", "quadrupole_coupling_size_MHz": 14.0, "highest_NQR_line_MHz": 6.99}, "Cl6": {"Vzz_1e21_V_per_m2": 6.47, "asymmetry": 0.31, "Vzz_axis": "towards a neighbouring Ti", "isotope": "35Cl", "quadrupole_coupling_size_MHz": 12.8, "highest_NQR_line_MHz": 6.49}}}, "ground_state": {"method": "r²SCAN+U+rVV10", "program": "dft", "energy_above_hull_meV_per_atom": 0, "magnetic_order": "ferromagnetic", "kind_of_order_is_decided_in_this_method": false}, "notes_on_the_results": {"notes": ["By Löwdin's projections, Cl2's p orbital along the axis of Vzz holds 1.76 electrons, and the two across it 1.85 each on average; Cl3's p orbital along the axis of Vzz holds 1.74 electrons, and the two across it 1.85 each on average; Cl5's p orbital along the axis of Vzz holds 1.75 electrons, and the two across it 1.86 each on average. These counts move charge from anions to cations, so they compare only between sites with like neighbours, and to about 0.03 electron. In our tests an imbalance of under 0.2 electron followed the gradient poorly.", "Where the asymmetry is near 1, Vzz's sign and axis say little.", "The remaining notes are on the crystal's structure and ground state.", "The magnetic order is undecided, since the lowest states are too close to rank with confidence. The spins lie 7.2 Å or more apart and hardly couple, so they would be paramagnetic at all but the lowest temperatures.", "The electrons with a U may settle in several states, and this is the lowest that a search found in this cell."]}, "run_times": {"this_property": ["r²SCAN+U+rVV10 single point with electric field gradients (40 atoms, 48 k-points, spin-polarised): 2.2 min on 16 vCPUs (AMD EPYC).", "r²SCAN+U+rVV10 single point (40 atoms, 48 k-points, spin-polarised): 3.8 min on 16 vCPUs (AMD EPYC).", "Together these used 96 vCPU-minutes."]}}